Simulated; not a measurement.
{"formula": "C14H12F2MgO6", "space_group": "P2_1/c", "property": "orbital make-up of the electronic states", "method": {"name": "r²SCAN+rVV10, with Löwdin's projections of the states", "program": "our DFT code", "known_error": "In our tests on 61 crystals, our DFT code and VASP agreed within 0.05 eV on a centre and 1 point on a share nine times in ten, but another choice of orbitals often changes a share by 10 to 60% of itself, and typically moves a centre by 0.1 eV, or by 0.3 for an early metal's d and 0.7 for a metal's p."}, "notes": ["Our DFT code projects the states on free atoms' orbitals, made orthogonal by Löwdin's method, and our own script averages over energy, so counts and shares are approximate.", "A shell's centre is the mean energy of the middle 80% of its filled states, over all its element's atoms, and its marks are the means around their 10% and 90% points. Its count includes its share of the bonds, so a formally empty shell has one too.", "What a shell has below the lowest energy that is counted, as in the 2s bands of N, O and F, is left out, so its count can be short.", "Energies are from the valence-band top, and states are counted down to −12 eV. A shell may have gaps between its marks, so its centre is a mean and needn't be a level. Weight in a distant band can pull a mark far out, and the centre too.", "The shares of the highest filled and the lowest empty state are means over any states that are degenerate with them. Those within 0.3 eV can differ, since a flatter band nearby can outweigh that state.", "The rest of the states lies in shells that aren't named, such as most elements' outer s, or in no orbital, as between the atoms. Most metals' empty p shells aren't projected on, so their neighbours' counts and shares take in part of that weight.", "The remaining notes are on the crystal's structure and ground state.", "The gap in r²SCAN+rVV10 is typically 20 to 30% too narrow, by our tests."], "values": {"filled_shells": {"H 1s": {"electrons_per_atom": 0.6, "centre_eV": -5.72, "lower_mark_eV": -9.1, "upper_mark_eV": -2.7}, "C 2p": {"electrons_per_atom": 2.6, "centre_eV": -4.4, "lower_mark_eV": -9.2, "upper_mark_eV": -0.4}, "O 2p": {"electrons_per_atom": 4.9, "centre_eV": -3.39, "lower_mark_eV": -7.4, "upper_mark_eV": -0.7}, "F 2p": {"electrons_per_atom": 5.3, "centre_eV": -5.46, "lower_mark_eV": -8.7, "upper_mark_eV": -2.8}}, "shares_within_0.3_eV_of_the_valence_band_top_percent": {"C 2p": 82, "O 2p": 11, "F 2p": 6, "the rest": 1}, "shares_within_0.3_eV_of_the_conduction_band_bottom_percent": {"C 2p": 76, "O 2p": 17, "F 2p": 2, "H 1s": 1, "the rest": 4}, "shares_of_the_highest_filled_state_percent": {"C 2p": 81, "O 2p": 10, "F 2p": 8, "the rest": 1}, "shares_of_the_lowest_empty_state_percent": {"C 2p": 74, "O 2p": 17, "F 2p": 2, "H 1s": 1, "the rest": 6}}, "structure": {"cell": {"a": 14.773, "b": 6.618, "c": 7.112, "beta": 100.89}, "sites": [["Mg", "2a", 0, 0, 0], ["H", "4e", 0.0306, 0.143, 0.4038], ["H", "4e", 0.0747, 0.1289, 0.621], ["H", "4e", 0.2085, 0.1208, 0.9164], ["H", "4e", 0.2522, 0.0162, 0.3881], ["H", "4e", 0.3735, 0.1666, 0.08], ["H", "4e", 0.4163, -0.0293, 0.561], ["C", "4e", 0.1254, 0.7298, 0.287], ["C", "4e", 0.2217, 0.7005, 0.3893], ["C", "4e", 0.2549, 0.5073, 0.4438], ["C", "4e", 0.2794, 0.6322, 0.9308], ["C", "4e", 0.3455, 0.4807, 0.5353], ["C", "4e", 0.3699, 0.6559, 0.0251], ["C", "4e", 0.4008, 0.6506, 0.5738], ["O", "4e", 0.0649, 0.2207, 0.5116], ["O", "4e", 0.0687, 0.5816, 0.2813], ["O", "4e", 0.103, 0.6035, 0.7092], ["F", "4e", 0.4887, 0.6265, 0.6662]], "relaxed_in": "r²SCAN+rVV10", "starting_structure": "a measured one from the Crystallography Open Database"}, "ground_state": {"method": "r²SCAN+rVV10", "program": "our DFT code", "energy_above_hull_meV_per_atom": 216, "magnetic_order": "none"}, "run_times": {"this_property": ["Our DFT code, r²SCAN+rVV10 single point with density of states (70 atoms, 48 k-points, 288-point k-mesh for the density of states): 1.9 min on 16 vCPUs (AMD EPYC)."]}}